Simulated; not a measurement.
{"formula": "Ag2Al2Te3S", "space_group": "C2", "property": "point defect", "of": {"defect": "Si on Al's site"}, "method": {"name": "HSE06 supercell at one k-point, with the atoms held where r²SCAN+rVV10 left them after a search in PBEsol, and corrected for its size", "program": "VASP 6.6.1, with our DFT code for the band gap and the permittivities, and pydefect 0.10.1 for the correction", "known_error": "Twenty donors' levels were 0.13 eV from measured ones on average, but the eight deeper than 0.1 eV were 0.3 off and the worst 1.2."}, "notes": ["Charges from +1 to −1 were calculated, in a supercell of 48 atoms whose images lie 11.5 Å apart. There, at one mean-value k-point, away from Γ, VASP relaxed twelve defect structures with PBEsol, and then, with r²SCAN+rVV10, the best at each charge that the defect held. A relaxation stops, often at its first step in the second functional, once it is predicted to gain under 4 meV more in the first or 8 meV in the second, and that gain is counted. One that runs out of steps may have up to 50 meV left. The size correction (after Kumagai and Oba) uses a static permittivity of 8.9 to 9.5 by axis.", "Only the nearest neighbours are listed, so longer bonds may be left out.", "The remaining notes are on the crystal's structure and ground state.", "r²SCAN+rVV10 puts Cu's and Ag's filled d levels too high, so such a compound's gap is typically 0.6 to 1.1 eV too narrow, and can close."], "structure": {"cell": {"a": 12.931, "b": 6.252, "c": 6.12, "beta": 116.75}, "sites": [["Ag", "4c", 0.1121, 0, 0.8313], ["Al", "4c", 0.1183, 0.4647, 0.3849], ["Te", "2a", 0, 0.7032, 0], ["Te", "4c", 0.2476, 0.2207, 0.2635], ["S", "2b", 0, 0.2751, 0.5]], "relaxed_in": "r²SCAN+rVV10", "starting_structure": "a calculated one, made by putting other elements into a structure from the Materials Project or the Crystallography Open Database and relaxing it with the learned potential PET-OMat"}, "values": {"host_band_gap_eV": 2.15, "stable_charges": [1, -1], "transition_levels": [{"charges": "+1/-1", "above_valence_band_eV": 1.6, "below_conduction_band_eV": 0.55}]}, "ground_state": {"method": "r²SCAN+rVV10", "program": "our DFT code", "energy_above_hull_meV_per_atom": 37, "magnetic_order": "none"}, "notes_on_the_results": {"notes": ["VASP then ran HSE06 on three of the defect's structures and on the perfect cell, with the atoms held. Those are the states that were stable in r²SCAN or might become so, and the hybrid hasn't tested any other charge. The valence-band top is the perfect cell's highest level, moved by r²SCAN's step from its k-point to the true top, and the gap of 2.2 eV is HSE06's by our DFT code. These values leave out spin–orbit coupling, which narrows the ground state's gap by 0.09 eV.", "As the Fermi level rises through the gap, the defect's charge goes from +1 to −1. (+1/−1) lies 1.60 eV above the valence-band top and 0.55 eV below the conduction-band bottom. It takes more than one electron at once (negative U), and there the charge 0 lies 0.14 eV higher.", "Counting from the valence-band top, the study from r²SCAN+rVV10's energies, in the same gap, has (+1/−1) at 1.54 eV.", "At a charge of +1, it has 1 S at 2.19 Å and 3 Te at 2.55 Å, where Al had 1 S at 2.28 Å and 3 Te at 2.61 Å. At a charge of −1, it has 1 S at 2.34 Å, 2 Te at 2.71 Å and 1 Ag at 2.75 Å, where Al had 1 S at 2.28 Å and 3 Te at 2.61 Å (of which 1 Te is now 4.11 Å away), and lies 1.8 Å off the site."]}, "run_times": {"this_property": ["Our DFT code, r²SCAN single point, 2 runs (8 atoms): 8 s (48 k-points) and 11 s (180 k-points) on 4 vCPUs.", "Our DFT code, r²SCAN single point with band energies, 3 runs (8 atoms): from 8 s (48 k-points, bands at 5 k-points) to 20 s (48 k-points, bands at 106 k-points) on 4 vCPUs, summing to 36 s.", "Our DFT code, HSE06 single point with band energies (8 atoms, 50 k-points, bands at 4 k-points): 2.2 min on 16 vCPUs (AMD EPYC).", "Our DFT code, r²SCAN DFPT Γ-point phonons, permittivity and Born charges with their ground state (8 atoms, 72 k-points, further k-points of its own for the field's response): 76 s on 16 vCPUs (Intel Xeon).", "pydefect, finite-size charge corrections, 19 runs: 2 to 3 s each on 4 vCPUs (AMD EPYC), summing to 49 s.", "Its runs, timed or not, include those on the perfect crystal, and the semilocal search for the defect's structures."]}}